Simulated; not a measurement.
{"formula": "CdBeTe2", "space_group": "I-42d", "property": "point defect", "of": {"defect": "Cd vacancy"}, "method": {"name": "HSE06 supercell at one k-point, with the atoms held where r²SCAN+rVV10 left them after a search in PBEsol, and corrected for its size", "program": "VASP 6.6.1, with our DFT code for the band gap and the permittivities, and pydefect 0.10.1 for the correction", "known_error": "This sort of defect wasn't checked systematically, but donors' levels deeper than 0.1 eV were 0.3 eV from measured ones on average, and anion vacancies' 0.5 eV; it binds localised holes less deeply than our study in r²SCAN, by up to 2 eV in the widest gaps."}, "notes": ["Charges from +4 to −2 were calculated, in a supercell of 48 atoms whose images lie 11.4 Å apart. There, at one mean-value k-point, away from Γ, VASP relaxed 32 defect structures with PBEsol, and then, with r²SCAN+rVV10, the best at each charge that the defect held. A relaxation stops, often at its first step in the second functional, once it is predicted to gain under 4 meV more in the first or 8 meV in the second, and that gain is counted. One that runs out of steps may have up to 50 meV left. The size correction (after Kumagai and Oba) uses a static permittivity of 9.6 to 10.0 by axis.", "At a charge of 0 or above, the vacancy's holes can bond the anions around it in many ways. So further starting structures brought those anions together, or moved one towards the empty site. The most promising new structures, if any, were also relaxed in r²SCAN+rVV10, and count where it finds them clearly lower. A still lower one isn't ruled out.", "The remaining notes are on the crystal's structure and ground state.", "The gap in r²SCAN+rVV10 is typically 20 to 30% too narrow, by our tests.", "With spin–orbit coupling a gap in r²SCAN+rVV10 is usually too narrow, so it needn't be nearer the real one than the gap without."], "caution": "Some of these results are doubtful; see the notes after them.", "values": {"host_band_gap_eV": 2.73, "stable_charges": null, "transition_levels": [{"charges": "+2/-1", "above_valence_band_eV": null, "below_conduction_band_eV": null}, {"charges": "-1/-2", "above_valence_band_eV": 0.65, "below_conduction_band_eV": 2.08}]}, "structure": {"cell": {"a": 6.141, "c": 11.774}, "sites": [["Cd", "4a", 0, 0, 0], ["Be", "4b", 0, 0, 0.5], ["Te", "8d", 0.3002, 0.25, 0.125]], "relaxed_in": "r²SCAN+rVV10", "starting_structure": "a calculated one from the Alexandria database"}, "ground_state": {"method": "r²SCAN+rVV10", "program": "our DFT code", "energy_above_hull_meV_per_atom": 18, "magnetic_order": "none"}, "notes_on_the_results": {"notes": ["VASP then ran HSE06 on five of the defect's structures and on the perfect cell, with the atoms held. Those are the states that were stable in r²SCAN or might become so, and the hybrid hasn't tested any other charge. The valence-band top is the perfect cell's highest level, moved by r²SCAN's step from its k-point to the true top, and the gap of 2.7 eV is HSE06's by our DFT code. These values leave out spin–orbit coupling, which narrows the ground state's gap by 0.26 eV.", "As the Fermi level rises through the gap, the defect's charge seems to go from +2 to −1, then −2. (+2/−1) isn't settled: at a charge of 0, a further hole may well be held like the one before it, but this method can't show by how much. The charge of +2 may not be stable at all, since the state at a charge of 0 may lie lower. (−1/−2) lies 0.65 eV above the valence-band top and 2.08 eV below the conduction-band bottom.", "Counting from the valence-band top, the study from r²SCAN+rVV10's energies, in the same gap, has (+2/−1) unsettled at 0.06 eV; (−1/−2) at 0.87 eV. That study's energy at a charge of −1 isn't plain r²SCAN's, whose self-interaction tends to spread a carrier. The trapped hole's energy is taken from its orbital, as calculated in the same structure without that carrier. Not all of that study's levels are settled.", "At a charge of −2, its 4 nearest Te (at first 2.81 Å away) move about 0.2 Å inwards. At a charge of −1, with one unpaired electron and 43% of the atoms' spin on one Te, its 4 nearest Te (at first 2.81 Å away) move by up to 0.3 Å inwards. At a charge of +2, one Te atom nearby moves 3.3 Å, into the empty site, and then has 3 Te at 2.85 to 2.97 Å.", "At a charge of −1 a carrier has a wide orbital, which in so small a cell gains up to 0.10 eV too much by exchange with itself, so it may be bound that much less. With self-interaction taken out, the study in r²SCAN traps a hole 0.87 eV from the valence-band top, at a charge of −1. Methods can differ by half an eV or more on such a carrier, even on one structure.", "These further numbers aren't settled. By HSE06's own states, at +2, +1, −1 and −2, (+2/−1) lies 0.26 eV above the valence-band top. The energy of so spread a hole depends on the cell. At its one k-point, the perfect crystal's highest filled level lies 0.20 eV below the valence-band top, and the hole gains up to 0.10 eV by exchange with itself.", "At a charge of +2 it has in effect become Te on Cd's site beside a vacancy of Te. No barrier to that change was calculated, so a plain vacancy may persist, with other levels. Only the nearest neighbours are listed, so longer bonds may be left out.", "HSE06 often makes so wide a gap too narrow, by a few tenths of an eV or, in the widest, by over 2 eV, so levels may lie further from one edge or both than is given, and one just inside the true gap may be missed."]}, "run_times": {"this_property": ["Our DFT code, r²SCAN single point, 2 runs (8 atoms): 7 s (75 k-points) and 13 s (200 k-points) on 4 vCPUs (AMD EPYC).", "Our DFT code, r²SCAN single point with band energies, 3 runs (8 atoms, 75 k-points): from 10 s (bands at 9 k-points) to 19 s (bands at 49 k-points) on 4 vCPUs (AMD EPYC), summing to 39 s.", "Our DFT code, HSE06 single point with band energies (8 atoms, 75 k-points, bands at 3 k-points): 84 s on 16 vCPUs (AMD EPYC).", "Our DFT code, r²SCAN single point with band energies (8 atoms, 5×5×5 k-mesh, bands at 4 k-points): 8 s on 4 vCPUs (AMD EPYC).", "Our DFT code, r²SCAN DFPT Γ-point phonons, permittivity and Born charges with their ground state (8 atoms, 75 k-points, further k-points of its own for the field's response): 38 s on 16 vCPUs (AMD EPYC).", "pydefect, finite-size charge corrections, 44 runs: 2 to 3 s each on 4 vCPUs, summing to 1.7 min.", "Its runs, timed or not, include those on the perfect crystal, and the semilocal search for the defect's structures."]}}